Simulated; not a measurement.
{"formula": "Cs2KUCl6", "space_group": "Fm-3m", "property": "magnetic ground state among collinear orders", "method": {"name": "r²SCAN+U (U = 1 eV on uranium)", "program": "dft", "known_error": "On oxides and halides of Ce and uranium we have tested it on only two measured magnets, which are too few to give its error."}, "notes": ["The moments are spins alone, and a site's is that within a sphere whose radius is about 0.4 of its atom's shortest bond.", "The values with spin–orbit coupling rest on a further run, with no atom moved and the spins started along c. All the others leave it out. A small change in an actinide's spin doesn't show that the coupling matters little.", "The moments on uranium are the spins alone, without the orbital moment, which opposes the spin and is usually as large or larger. The real moments on uranium, and their order, may be quite different, or they may vanish.", "In our tests on UO₂, CeO₂ and CeF₃, the gap in r²SCAN+U was about 1 to 3 eV too narrow (against the measured gaps in Chen and Kaltsoyannis, J. Phys. Chem. C 126, 11426, 2022; Lukens et al., Chemical Science, 2023; and Itoh et al., Journal of Luminescence, 2009).", "With spin–orbit coupling a gap in r²SCAN+U is usually too narrow, so it needn't be nearer the real one than the gap without."], "caution": "Some of these results are doubtful; see the notes after them.", "structure": {"cell": {"a": 11.435}, "sites": [["Cs", "8c", 0.25, 0.25, 0.25], ["K", "4a", 0, 0, 0], ["U", "4b", 0.5, 0.5, 0.5], ["Cl", "24e", 0.2598, 0, 0]], "relaxed_in": "r²SCAN+U (U = 1 eV on uranium)", "starting_structure": "a calculated one from the Alexandria database"}, "values": {"magnetic_order": "ferromagnetic", "kind_of_order_is_decided_in_this_method": false, "net_moment_μB_per_formula_unit": 3.0, "magnetisation_T": 0.094, "site_moments_μB": {"U": 2.7}, "with_spin_orbit": {"sizes_of_spin_moments_μB": {"U": 2.6}, "net_spin_moment_μB_per_formula_unit": 2.9}, "without_it_on_the_same_k_points": {"sizes_of_spin_moments_μB": {"U": 2.7}, "net_spin_moment_μB_per_formula_unit": 3.0}, "list_of_orders": [{"order": "spins opposed in 2/3 of the U–U pairs at 8.09 Å", "energy_meV_per_magnetic_atom": 0.0}, {"order": "spins opposed in half of the U–U pairs at 8.09 Å", "energy_meV_per_magnetic_atom": 0.0}, {"order": "parallel spins", "energy_meV_per_magnetic_atom": 0}, {"order": "no moments", "energy_meV_per_magnetic_atom": 2817}]}, "ground_state": {"method": "r²SCAN+U", "program": "dft", "energy_above_hull_meV_per_atom": 21}, "notes_on_the_results": {"notes": ["By their coarse meshes of k-points, the list's energies can be several meV off.", "The magnetic order is undecided, since the lowest states are too close to rank with confidence. One of them has opposed spins and no net moment, and the values are for another. The spins lie 8.1 Å or more apart and hardly couple, so they would be paramagnetic at all but the lowest temperatures.", "This is the lowest state found from four collinear starts. The list's distances and energies, per U, are from rougher runs with fewer k-points, on the structure relaxed from parallel spins. With the full k-points, and relaxed only where that promised a gain, the best other state lies within 0.1 meV per U of it. In the list, the state at +2817 is a metal.", "The electrons with a U may settle in several states, and this is the lowest that a search found in this cell."]}}